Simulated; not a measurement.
{"formula": "Sc8P3Te3S", "space_group": "R-3m", "property": "orbital make-up of the electronic states", "method": {"name": "r²SCAN, with Löwdin's projections of the states", "program": "our DFT code", "known_error": "In our tests on 61 crystals, our DFT code and VASP agreed within 0.05 eV on a centre and 1 point on a share nine times in ten, but another choice of orbitals often changes a share by 10 to 60% of itself, and typically moves a centre by 0.1 eV, or by 0.3 for an early metal's d and 0.7 for a metal's p."}, "notes": ["Our DFT code projects the states on free atoms' orbitals, made orthogonal by Löwdin's method, and our own script averages over energy, so counts and shares are approximate.", "A shell's centre is the mean energy of the middle 80% of its filled states, over all its element's atoms, and its marks are the means around their 10% and 90% points. Its count includes its share of the bonds, so a formally empty shell has one too.", "Energies are from the Fermi level, and states are counted down to −17 eV. A shell may have gaps between its marks, so its centre is a mean and needn't be a level. Weight in a distant band can pull a mark far out, and the centre too.", "Densities of states are of both spins, and are converged to about 5%, except beside narrow peaks and in dips. Those at the Fermi level are averaged over about 0.1 eV, so beside a steep edge they take in its tail.", "The rest of the states lies in shells that aren't named, such as most elements' outer s, or in no orbital, as between the atoms. Most metals' empty p shells aren't projected on, so their neighbours' counts and shares take in part of that weight.", "The d shell of Sc is wide enough to take in part of the neighbours' states, so its weight in the filled states and at the Fermi level can be too high.", "These states are calculated without spin–orbit coupling, which would split Te 5p."], "structure": {"cell": {"a": 7.681, "c": 19.747}, "sites": [["Sc", "6c", 0, 0, 0.2339], ["Sc", "18h", 0.1644, 0.8356, 0.0968], ["P", "9d", 0.5, 0, 0.5], ["Te", "9e", 0.5, 0, 0], ["S", "3b", 0, 0, 0.5]], "relaxed_in": "r²SCAN", "starting_structure": "a calculated one from the Alexandria database"}, "values": {"filled_shells": {"Sc 3d": {"electrons_per_atom": 1.9, "centre_eV": -2.66, "lower_mark_eV": -7.5, "upper_mark_eV": -0.3}, "P 3p": {"electrons_per_atom": 4.1, "centre_eV": -3.61, "lower_mark_eV": -5.1, "upper_mark_eV": -2.7}, "Te 5s": {"electrons_per_atom": 1.7, "centre_eV": -12.4, "lower_mark_eV": -12.9, "upper_mark_eV": -11.3}, "Te 5p": {"electrons_per_atom": 4.7, "centre_eV": -3.98, "lower_mark_eV": -5.6, "upper_mark_eV": -2.3}, "S 3p": {"electrons_per_atom": 4.8, "centre_eV": -5.4, "lower_mark_eV": -6.1, "upper_mark_eV": -4.0}}, "states_at_the_fermi_level_per_eV_per_atom": 0.47, "mean_states_per_eV_per_atom_in_ranges_from_the_fermi_level": {"−1.5 to 0 eV": 0.31, "−0.3 to 0 eV": 0.47, "0 to 0.3 eV": 0.48, "0 to 1.5 eV": 0.76}, "shares_at_the_fermi_level_percent": {"Sc 3d": 85, "Te 5p": 4, "P 3p": 2, "the rest": 8}, "states_at_the_fermi_level_per_eV_per_atom_of_its_element": {"Sc 3d": 0.76, "P 3p": 0.053, "Te 5s": 0.005, "Te 5p": 0.083, "S 3p": 0.031}}, "ground_state": {"method": "r²SCAN", "program": "our DFT code", "energy_above_hull_meV_per_atom": 81, "magnetic_order": "none"}, "notes_on_the_results": {"notes": ["Within 1.5 eV of the Fermi level the density of states, per eV and atom and averaged over about 0.1 eV, is highest (1.34) at the upper end of that range. Within 1.5 eV of the Fermi level it is lowest (0.004) at −1.35 eV."]}, "run_times": {"this_property": ["Our DFT code, r²SCAN single point with density of states (15 atoms, 6×6×6 k-mesh, 11×11×11 k-mesh for the density of states): 32 s on 16 vCPUs (AMD EPYC)."]}}